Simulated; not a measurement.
{"formula": "KZnNpS3", "space_group": "Cmcm", "property": "orbital make-up of the electronic states", "method": {"name": "r²SCAN+rVV10, with Löwdin's projections of the states", "program": "our DFT code", "known_error": "In our tests on 61 crystals, our DFT code and VASP agreed within 0.05 eV on a centre and 1 point on a share nine times in ten, but another choice of orbitals often changes a share by 10 to 60% of itself, and typically moves a centre by 0.1 eV, or by 0.3 for an early metal's d and 0.7 for a metal's p."}, "notes": ["Our DFT code projects the states on free atoms' orbitals, made orthogonal by Löwdin's method, and our own script averages over energy, so counts and shares are approximate.", "A shell's centre is the mean energy of the middle 80% of its filled states, over all its element's atoms, and its marks are the means around their 10% and 90% points. Its count includes its share of the bonds, so a formally empty shell has one too.", "In our tests against measurement (in arXiv:1505.05245 and arXiv:2007.11150), r²SCAN put the d states of Zn and Cd 1.6 to 3.2 eV too high.", "Energies are from the valence-band top, and states are counted down to −12 eV, or −17 for K 3p, Zn 3d, Np 6d and S 3p. A shell may have gaps between its marks, so its centre is a mean and needn't be a level. Weight in a distant band can pull a mark far out, and the centre too.", "In reality the 5f states of Np are much changed by spin–orbit coupling and by correlation, which are left out, so their figures are only a rough guide.", "The shares of the highest filled and the lowest empty state are means over any states that are degenerate with them. Those within 0.3 eV can differ, since a flatter band nearby can outweigh that state.", "The rest of the states lies in shells that aren't named, such as most elements' outer s, or in no orbital, as between the atoms. Most metals' empty p shells aren't projected on, so their neighbours' counts and shares take in part of that weight.", "The d shell of Np is wide enough to take in part of the neighbours' states, so its weight in the filled states can be too high.", "The remaining notes are on the crystal's structure and ground state.", "A partly filled 5f shell has several states in r²SCAN, and a calculation can end in one that is up to 0.1 eV per atom above the lowest, with another gap and another ranking of the magnetic orders.", "The ground state's moments on neptunium are the spins alone, without the orbital moments that spin–orbit coupling brings. The real moments on neptunium, and their order, may be quite different, or they may vanish.", "r²SCAN puts the filled 5f levels of neptunium too high and the empty ones too low, so the real gap may be much wider than r²SCAN's.", "With spin–orbit coupling a gap in r²SCAN+rVV10 is usually too narrow, so it needn't be nearer the real one than the gap without.", "r²SCAN+rVV10 can choose the wrong magnetic order, or give one to a crystal that really has none."], "caution": "The crystal's structure or ground state is in some doubt; see the notes after the results.", "values": {"filled_shells": {"K 3p": {"electrons_per_atom": 6.0, "centre_eV": -14.85, "lower_mark_eV": -15.0, "upper_mark_eV": -14.5}, "Zn 3d": {"electrons_per_atom": 10.0, "centre_eV": -8.19, "lower_mark_eV": -8.3, "upper_mark_eV": -7.8}, "Np 6d": {"electrons_per_atom": 2.0, "centre_eV": null, "lower_mark_eV": null, "upper_mark_eV": -3.0}, "Np 5f": {"electrons_per_atom": 4.2, "centre_eV": -0.83, "lower_mark_eV": -2.4, "upper_mark_eV": -0.4}, "S 3p": {"electrons_per_atom": 4.9, "centre_eV": -3.72, "lower_mark_eV": -5.7, "upper_mark_eV": -2.6}}, "shares_within_0.3_eV_of_the_valence_band_top_percent": {"Np 5f": 79, "S 3p": 16, "Np 6d": 3, "the rest": 2}, "shares_within_0.3_eV_of_the_conduction_band_bottom_percent": {"Np 5f": 63, "Np 6d": 18, "S 3p": 6, "the rest": 14}, "shares_of_the_highest_filled_state_percent": {"Np 5f": 79, "S 3p": 21, "the rest": 1}, "shares_of_the_lowest_empty_state_percent": {"Np 6d": 68, "S 3p": 11, "the rest": 20}, "other_spins_edge_below_the_valence_band_top_eV": 2.29, "other_spins_edge_above_the_conduction_band_bottom_eV": 0.3, "top_and_bottom_have_opposite_spins": false}, "structure": {"cell": {"a": 4.049, "b": 13.792, "c": 10.805}, "sites": [["K", "4c", 0, 0.2566, 0.25], ["Zn", "4c", 0, 0.5391, 0.25], ["Np", "4a", 0, 0, 0], ["S", "4c", 0, 0.9376, 0.25], ["S", "8f", 0, 0.371, 0.5716]], "relaxed_in": "r²SCAN+rVV10", "starting_structure": "a calculated one from the Alexandria database"}, "ground_state": {"method": "r²SCAN+rVV10", "program": "our DFT code", "energy_above_hull_meV_per_atom": 41, "magnetic_order": "ferromagnetic", "kind_of_order_is_decided_in_this_method": false}, "notes_on_the_results": {"notes": ["Part of Np 6d lies far down, among the s bands, which pull its lower mark down to −13.7 eV, and can pull its centre too, which comes out at −5.69 eV, so neither is given as a value.", "The highest energy at which K 3p holds most of the states is −14.71 eV, and the next band begins 0.05 eV above that.", "The remaining notes are on the crystal's structure and ground state.", "The magnetic order is undecided, since the lowest states are too close to rank with confidence.", "The gap depends on the order: in r²SCAN+rVV10 and on the same k-points, another state, with opposed spins and no net moment, has a gap that is 0.08 eV wider."]}, "run_times": {"this_property": ["Our DFT code, r²SCAN+rVV10 single point with density of states (12 atoms, 192 k-points, 980-point k-mesh for the density of states, spin-polarised): 2.3 min on 16 vCPUs (Intel Xeon)."]}}